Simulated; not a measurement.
{"material": "amorphous SiO₂/largely crystalline HfO₂ with an oxide layer of 75% Al and 25% Li", "family": "dipole layers between amorphous silica and largely crystalline hafnia", "design": {"dopant": "Al", "codopant": "Li", "share": 25}, "added_cations_1e14_per_cm2": {"Al": 5.44, "Li": 1.81}, "method": "Learned potentials made this structure. NEP89 quenched the two films, and PET-MAD relaxed them, and then, with every mass set to 25 u, melted the middle of the stack at 5000 K, held it at 3200 K for 4.5 ps, cooled it to 1400 K in 9 ps and then to 100 K, and relaxed it. r²SCAN at 500 eV (PAW, Γ point, dipole correction) then relaxed it for up to 12 steps, towards 0.12 eV/Å. Atoms tagged 0 stayed where the potentials put them, and those tagged 2 moved as one body. The undoped stacks' and crystalline oxides' values were calculated beforehand in the DFT code, with the same PAW files. A threshold shift is the vacuum step of a blank, which is the same stack with a layer of HfO₂, less this stack's.", "check_against_measurements": "This method missed its check: for six elements, differences between mean shifts were 0.32 V off, where 0.25 was allowed and predicting no change gives 0.44. That supports a large change's direction, and not its size. The other quantities are unchecked. Measured with Al alone, in other stacks: +40 mV for each 10¹⁴/cm² (Suarez-Segovia et al., IEEE Electron Device Letters), and +0.12 V for 0.56 nm of its oxide (Zheng et al., IEEE Transactions on Electron Devices, 2022). No measured shift was compared for Li.", "limits": "There is no silicon channel, gate metal or fixed charge, and the layer was put at the interface by hand. The potentials have no explicit long-range electrostatics. PET-MAD's energies favour large dipoles more than r²SCAN's do, so it probably exaggerates differences between layers. The slab's free faces can set its gap. The melt's height is fixed by an assumed volume for each oxide, which the added thickness mostly repeats.", "note": "This is one small glass. Its step scatters from glass to glass by 0.6 to 1.2 V, depending on the layer, so only the mean of many is a prediction. A state's shares are as the DFT code divides it among the atoms, and another division would give other shares.", "zero_of_the_shifts": "The blank only adds HfO₂ to HfO₂, which should shift nothing, yet its vacuum step lies 0.26 ± 0.05 V from that of the stack with no layer, for an unknown cause. So the zero of these shifts is unsure by about that much, and those from the blank were mostly more negative than the measured ones.", "threshold_shift_of_all_cells_V": {"mean": -0.305, "standard_error": 0.081, "cells": 128, "mean_from_the_stack_with_no_layer": -0.041}, "r2SCAN": {"vacuum_step_hafnia_less_silica_eV": 0.825, "slab_gap_eV": 3.4, "highest_filled_state_shares": {"O": 0.94, "Si": 0.0, "Hf": 0.06, "Al": 0.0, "Li": 0.0}, "lowest_empty_state_shares": {"O": 0.68, "Si": 0.3, "Hf": 0.0, "Al": 0.0, "Li": 0.01}, "threshold_shift_V": -1.851, "largest_force_left_eV_per_angstrom": 0.085, "dopants": {"Al": {"effective_coordination_number": 3.85, "oxygen_bond_angstrom": 1.763, "share_of_its_oxygens_on_Si": 0.4, "share_of_its_oxygens_on_Hf": 0.55}, "Li": {"effective_coordination_number": 3.05, "oxygen_bond_angstrom": 2.008, "share_of_its_oxygens_on_Si": 0.67, "share_of_its_oxygens_on_Hf": 0.33}}, "Si_O_Si_bridges": 44, "oxygens_on_one_Si": 8, "O_O_bonds": 0}, "structure_from_the_learned_potentials": {"cell_angstrom": [10.5, 10.5, 28.0], "elements": "O Si O Si O O O O O O Si O Si O O O O Si O Si O O O Si O O Si O O O O Si Si Si O O Si O Si O O O O O O O Si Si Si O Si O Si Si O Si O O O O Si O Si Si O O O O O O Si O O Hf O O O O O O O Hf O O Hf O O Hf Hf Hf Hf O O O O O Hf O O O O O Hf O Hf Hf Hf O Hf O Hf Hf O O O Hf O Hf Hf O O O O Hf O O O O O O Hf O O Hf O O Hf O O Hf Hf O O O O Al O O O O Al Li O Al O Li O Al O Al O Al", "tags": "100011000101101101011011100110011111000111001110001001111000010000000100112112122211122211122211212112212121122112112112212212222112221121122211111111111111111111", "positions_angstrom": [[1.435, 3.876, 9.595], [8.499, 0.38, 6.354], [6.005, 5.307, 7.946], [9.253, 5.872, 6.889], [7.529, 2.232, 12.009], [6.949, 3.448, 9.779], [2.183, 1.842, 8.135], [8.112, 10.235, 7.797], [0.698, 2.908, 6.214], [6.164, 8.997, 9.196], [9.8, 2.844, 7.062], [9.767, 6.035, 10.621], [1.046, 2.332, 9.236], [5.594, 0.103, 7.328], [2.96, 3.524, 11.753], [9.272, 0.238, 11.388], [1.512, 9.627, 7.803], [6.288, 8.058, 10.511], [10.091, 1.973, 8.398], [8.851, 7.021, 9.766], [4.51, 4.26, 9.827], [7.318, 10.379, 5.342], [7.047, 0.861, 9.699], [4.476, 3.472, 11.26], [7.022, 8.99, 11.666], [7.854, 5.862, 6.057], [1.434, 7.113, 6.04], [1.203, 10.179, 12.226], [2.732, 8.338, 9.775], [1.994, 0.681, 5.774], [9.397, 4.352, 7.428], [2.223, 9.506, 13.273], [0.171, 0.905, 12.004], [1.852, 4.522, 11.062], [1.331, 8.799, 14.448], [4.877, 7.429, 10.963], [5.011, 2.874, 6.139], [5.503, 6.865, 5.839], [4.252, 7.87, 5.847], [7.28, 6.821, 10.151], [2.969, 8.313, 12.431], [0.805, 1.565, 10.622], [9.069, 6.907, 8.152], [4.816, 9.271, 5.131], [9.197, 8.549, 10.302], [2.52, 6.02, 11.007], [6.705, 2.078, 10.67], [2.5, 8.381, 8.195], [2.096, 2.129, 6.53], [8.59, 2.023, 6.332], [3.245, 7.484, 11.071], [5.71, 4.23, 5.558], [5.738, 3.947, 8.822], [9.895, 5.479, 12.181], [5.445, 4.084, 12.432], [8.658, 9.254, 11.736], [0.565, 4.37, 11.996], [1.685, 7.072, 7.659], [0.053, 6.23, 5.921], [9.991, 10.393, 6.048], [1.025, 9.971, 6.273], [5.086, 1.994, 10.959], [6.66, 10.376, 8.51], [6.28, 5.552, 6.345], [3.852, 8.416, 7.314], [5.303, 1.534, 5.257], [3.381, 3.003, 6.105], [5.571, 2.79, 7.684], [1.128, 8.597, 5.445], [10.423, 1.748, 13.316], [5.718, 0.02, 5.704], [2.946, 6.941, 5.354], [3.644, 0.59, 16.781], [6.862, 1.82, 15.62], [6.411, 9.186, 21.049], [4.645, 5.17, 19.237], [1.28, 0.43, 19.08], [6.409, 3.939, 21.051], [8.242, 2.401, 18.984], [8.162, 3.613, 22.862], [8.161, 8.864, 22.862], [4.659, 5.053, 21.344], [4.657, 10.49, 19.182], [10.386, 2.934, 18.001], [9.802, 0.966, 18.726], [9.91, 9.187, 21.046], [1.168, 1.171, 22.809], [8.16, 10.302, 21.336], [1.155, 4.344, 17.23], [3.085, 1.328, 18.681], [8.549, 3.867, 17.692], [9.913, 1.212, 20.855], [4.662, 1.171, 22.808], [2.908, 3.94, 21.051], [6.545, 3.073, 17.222], [9.859, 9.758, 17.632], [4.662, 10.301, 21.337], [4.788, 2.501, 18.965], [1.158, 3.611, 22.869], [9.149, 8.847, 13.18], [4.982, 8.192, 15.744], [6.41, 6.463, 20.859], [2.91, 7.717, 22.441], [7.849, 5.113, 19.08], [2.91, 2.464, 22.436], [4.568, 4.003, 17.633], [9.911, 2.466, 22.437], [2.707, 3.09, 17.732], [1.034, 9.46, 16.555], [1.156, 8.864, 22.863], [1.16, 5.051, 21.344], [9.544, 7.475, 17.756], [8.818, 2.121, 15.811], [2.913, 1.217, 20.849], [7.634, 7.796, 18.11], [2.639, 6.918, 18.733], [4.656, 3.611, 22.865], [6.309, 6.522, 18.749], [4.738, 9.357, 17.355], [9.914, 3.936, 21.05], [8.153, 1.174, 22.806], [1.491, 5.269, 19.124], [1.166, 6.423, 22.813], [1.159, 10.303, 21.336], [3.082, 5.791, 16.992], [2.915, 6.467, 20.857], [2.909, 9.191, 21.054], [9.91, 6.463, 20.859], [8.162, 6.423, 22.814], [10.075, 7.944, 15.891], [6.518, 1.368, 18.808], [6.409, 1.213, 20.85], [4.662, 8.86, 22.862], [6.411, 7.715, 22.441], [0.866, 0.761, 15.878], [8.075, 0.006, 19.308], [9.911, 7.719, 22.438], [4.345, 2.857, 15.319], [4.686, 7.77, 18.667], [6.408, 2.466, 22.434], [8.162, 5.053, 21.342], [4.661, 6.42, 22.818], [6.382, 0.351, 17.08], [2.779, 8.731, 17.332], [5.735, 5.651, 16.948], [4.019, 1.107, 15.097], [9.805, 5.474, 17.228], [8.47, 4.913, 12.603], [0.778, 3.603, 15.469], [3.226, 0.037, 13.957], [7.282, 3.744, 12.824], [5.34, 9.301, 14.17], [6.748, 3.564, 14.474], [4.499, 6.508, 15.931], [0.843, 7.776, 18.509], [9.492, 10.48, 9.376], [5.67, 0.643, 14.566], [0.011, 2.084, 15.07], [10.472, 6.527, 13.22], [5.03, 4.094, 14.25], [4.418, 5.641, 14.474], [10.275, 7.931, 14.145]]}, "structure_after_r2SCAN": {"cell_angstrom": [10.5, 10.5, 28.0], "elements": "O Si O Si O O O O O O Si O Si O O O O Si O Si O O O Si O O Si O O O O Si Si Si O O Si O Si O O O O O O O Si Si Si O Si O Si Si O Si O O O O Si O Si Si O O O O O O Si O O Hf O O O O O O O Hf O O Hf O O Hf Hf Hf Hf O O O O O Hf O O O O O Hf O Hf Hf Hf O Hf O Hf Hf O O O Hf O Hf Hf O O O O Hf O O O O O O Hf O O Hf O O Hf O O Hf Hf O O O O Al O O O O Al Li O Al O Li O Al O Al O Al", "tags": "100011000101101101011011100110011111000111001110001001111000010000000100112112122211122211122211212112212121122112112112212212222112221121122211111111111111111111", "positions_angstrom": [[1.422, 3.835, 9.612], [8.499, 0.38, 6.354], [6.005, 5.307, 7.946], [9.253, 5.872, 6.889], [7.58, 2.271, 11.969], [6.959, 3.457, 9.757], [2.183, 1.842, 8.135], [8.112, 10.235, 7.797], [0.698, 2.908, 6.214], [6.165, 9.006, 9.205], [9.8, 2.844, 7.062], [9.775, 5.924, 10.52], [1.047, 2.3, 9.247], [5.594, 0.103, 7.328], [2.966, 3.462, 11.719], [9.17, 0.188, 11.368], [1.512, 9.627, 7.803], [6.272, 8.012, 10.489], [10.091, 1.973, 8.398], [8.847, 6.974, 9.766], [4.468, 4.214, 9.766], [7.318, 10.379, 5.342], [7.106, 0.878, 9.672], [4.469, 3.427, 11.198], [6.977, 8.916, 11.678], [7.854, 5.862, 6.057], [1.434, 7.113, 6.04], [1.063, 9.919, 12.005], [2.74, 8.31, 9.765], [1.994, 0.681, 5.774], [9.397, 4.352, 7.428], [2.147, 9.485, 13.137], [0.136, 0.742, 11.935], [1.857, 4.485, 11.075], [1.3, 8.862, 14.378], [4.866, 7.364, 10.905], [5.011, 2.874, 6.139], [5.503, 6.865, 5.839], [4.252, 7.87, 5.847], [7.263, 6.784, 10.103], [2.985, 8.279, 12.405], [0.763, 1.477, 10.585], [9.069, 6.907, 8.152], [4.816, 9.271, 5.131], [9.182, 8.459, 10.369], [2.519, 5.979, 10.977], [6.728, 2.086, 10.656], [2.5, 8.381, 8.195], [2.096, 2.129, 6.53], [8.59, 2.023, 6.332], [3.242, 7.442, 11.059], [5.71, 4.23, 5.558], [5.738, 3.947, 8.822], [9.933, 5.493, 12.118], [5.49, 4.079, 12.28], [8.617, 9.188, 11.759], [0.575, 4.347, 12.009], [1.685, 7.072, 7.659], [0.053, 6.23, 5.921], [9.991, 10.393, 6.048], [1.025, 9.971, 6.273], [5.106, 1.958, 10.891], [6.66, 10.376, 8.51], [6.28, 5.552, 6.345], [3.852, 8.416, 7.314], [5.303, 1.534, 5.257], [3.381, 3.003, 6.105], [5.571, 2.79, 7.684], [1.128, 8.597, 5.445], [10.462, 1.514, 13.283], [5.718, 0.02, 5.704], [2.946, 6.941, 5.354], [3.543, 0.411, 16.431], [6.748, 1.752, 15.336], [6.357, 9.038, 20.693], [4.567, 5.071, 18.888], [1.262, 0.182, 18.7], [6.354, 3.792, 20.694], [8.228, 2.267, 18.65], [8.107, 3.465, 22.505], [8.107, 8.717, 22.506], [4.605, 4.906, 20.988], [4.601, 10.358, 18.826], [10.374, 2.837, 17.719], [9.764, 0.803, 18.33], [9.856, 9.04, 20.69], [1.113, 1.023, 22.453], [8.105, 10.154, 20.98], [1.136, 4.241, 16.926], [3.036, 1.194, 18.353], [8.551, 3.715, 17.35], [9.859, 1.065, 20.499], [4.607, 1.023, 22.452], [2.853, 3.793, 20.695], [6.472, 2.956, 16.97], [9.754, 9.409, 17.594], [4.607, 10.153, 20.981], [4.71, 2.368, 18.669], [1.104, 3.463, 22.513], [9.049, 8.831, 13.238], [5.062, 8.068, 15.426], [6.356, 6.316, 20.503], [2.855, 7.569, 22.084], [7.835, 4.988, 18.751], [2.855, 2.316, 22.08], [4.508, 3.853, 17.327], [9.856, 2.319, 22.081], [2.662, 2.933, 17.379], [1.002, 9.275, 16.599], [1.102, 8.716, 22.507], [1.106, 4.904, 20.987], [9.547, 7.254, 17.718], [8.702, 2.104, 15.589], [2.858, 1.07, 20.493], [7.612, 7.63, 17.774], [2.697, 6.757, 18.428], [4.602, 3.463, 22.508], [6.298, 6.351, 18.395], [4.735, 9.215, 17.048], [9.859, 3.788, 20.694], [8.099, 1.026, 22.45], [1.45, 5.147, 18.791], [1.112, 6.276, 22.457], [1.105, 10.156, 20.98], [3.042, 5.635, 16.664], [2.86, 6.319, 20.5], [2.854, 9.044, 20.698], [9.856, 6.315, 20.503], [8.108, 6.275, 22.458], [10.162, 7.737, 15.828], [6.486, 1.271, 18.487], [6.354, 1.066, 20.494], [4.607, 8.713, 22.506], [6.357, 7.567, 22.085], [0.476, 0.639, 16.088], [7.984, -0.098, 18.947], [9.856, 7.572, 22.082], [4.411, 2.747, 15.08], [4.724, 7.643, 18.357], [6.354, 2.318, 22.078], [8.108, 4.905, 20.985], [4.606, 6.273, 22.462], [6.303, 0.264, 16.73], [2.845, 8.472, 16.982], [5.67, 5.495, 16.581], [3.98, 1.009, 14.797], [9.793, 5.322, 16.94], [8.495, 4.991, 12.569], [0.748, 3.445, 15.182], [2.986, 0.244, 13.609], [7.318, 3.808, 12.742], [5.774, 9.127, 13.999], [6.738, 3.634, 14.355], [4.431, 6.424, 15.63], [0.941, 7.717, 18.29], [9.287, 10.808, 9.433], [5.614, 0.54, 14.215], [-0.065, 1.93, 15.011], [10.539, 6.638, 13.02], [5.025, 4.089, 14.094], [4.269, 5.584, 14.156], [10.283, 7.923, 14.111]]}, "run_times": ["melt and quench of 2 cells with the learned potential PET-MAD, 64 runs (162 atoms): 2,732 to 5,122 s each on 4 vCPUs (AMD EPYC, Intel Xeon).", "r²SCAN relaxation, 128 runs (162 atoms): 128 to 1,038 s each on 16 vCPUs (AMD EPYC, Intel Xeon).", "HSE06 single point, 4 runs (162 atoms): 562 to 957 s each on 16 vCPUs (AMD EPYC, Intel Xeon)."]}